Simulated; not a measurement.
{"series": "the reactions of one O vacancy (at O97, a vacancy of O) in a stack of amorphous HfO₂ on amorphous SiO₂ (model 2), by the reagent", "what_changes": "the reagent", "about": "These values are gathered from the members' own records, and the series may have further members that aren't given here. A pair of members is compared in the methods that have both. The methods disagree on it if two put it in opposite orders, each by more than any stated margin, and it's otherwise too close to tell if one is within that margin. Signs are counted likewise. A percentage is null where the mean size is within the margin. Agreement between methods doesn't show that they're right.", "quantities": [{"quantity": "the barrier from the start, in eV", "methods_and_checks": ["Plane-wave PAW DFT, with waves that fade out about a cutoff of 510 eV and end at 561, the one k-point (¼, ¼, ¼) and 0.01 eV of Gaussian smearing. A learned potential proposed each route, and r²SCAN and HSE06 each relaxed its ends and its elastic band, unless a member's note says otherwise. The other hybrids are single points on HSE06's path, and the other functionals on r²SCAN's. Each member has its own lowest route, so the partner atoms can differ, as well as what the series changes. A route has a start and an end. Each is this route's own local minimum, with the reactants or the products side by side, and their lowest form can lie well under it. A site alone was relaxed once from the clean stack's structure, with no search for lower forms. Against 10 measured activation energies of H₂'s reaction with dangling bonds and of the H's loss, with zero-point terms, HSE06 was 0.35 eV off on average (16% of their size). That missed our marks, but beat predicting no change between like cases. The others' mean misses were: HISS 0.36 eV (17%), r²SCAN 0.39 eV (18%). At the Si and Ge of a channel, its barriers counted from H₂ in the gas were on average 0.33 eV too low (21%), and its energies to free an H atom 0.48 eV too high (18%). Some of the measured barriers count from H₂ dissolved in the oxide, which could move that first error by 0.1 eV (6%) either way. Those are all in Si, SiGe, SiC or SiO₂, and no other material's, passivant's or step's energy was checked."], "members": [{"member": "HF", "note": "The step is Si–Si + HF → Si–F + H–Si.", "HSE06": 1.29, "HISS": 1.41, "r²SCAN": 1.21, "r²SCAN+rVV10": 1.2, "RPBE": 1.2}, {"member": "H₂", "note": "The step is Si–Si + H₂ → Si–H + H–Si.", "HSE06": 1.84, "HISS": 1.98, "r²SCAN": 1.81, "r²SCAN+rVV10": 1.81, "RPBE": 1.79}, {"member": "H₂O", "note": "The step is Si–Si + H₂O → Si–OH + H–Si.", "HSE06": 1.0, "HISS": 1.14, "r²SCAN": 0.98, "r²SCAN+rVV10": 0.98, "RPBE": 0.92}, {"member": "an H atom", "note": "The step is Si–Si + a free H atom → Si• + H–Si, or a bridge of H.", "HSE06": 0.11, "HISS": 0.13, "LC-ωPBE": 0.14, "r²SCAN": 0.08, "r²SCAN+rVV10": 0.08, "RPBE": 0.11}], "agreement": {"margin": 0.05, "all methods": {"on_each_member's_sign": {"agree": 4, "disagree": 0}, "on_each_pair's_order": {"agree": 6, "disagree": 0}}, "HISS against HSE06": {"on_each_member's_sign": {"agree": 4, "disagree": 0}, "on_each_pair's_order": {"agree": 6, "disagree": 0}, "mean_difference": 0.105, "mean_absolute_difference_as_percent_of_the_mean_size": 9.9, "mean_absolute_difference_in_changes_between_members_as_percent_of_their_mean_size": 6.9}, "r²SCAN against HSE06": {"on_each_member's_sign": {"agree": 4, "disagree": 0}, "on_each_pair's_order": {"agree": 6, "disagree": 0}, "mean_difference": -0.04, "mean_absolute_difference_as_percent_of_the_mean_size": 3.8, "mean_absolute_difference_in_changes_between_members_as_percent_of_their_mean_size": 3.3}, "r²SCAN+rVV10 against HSE06": {"on_each_member's_sign": {"agree": 4, "disagree": 0}, "on_each_pair's_order": {"agree": 6, "disagree": 0}, "mean_difference": -0.0425, "mean_absolute_difference_as_percent_of_the_mean_size": 4.0, "mean_absolute_difference_in_changes_between_members_as_percent_of_their_mean_size": 3.8}, "RPBE against HSE06": {"on_each_member's_sign": {"agree": 4, "disagree": 0}, "on_each_pair's_order": {"agree": 6, "disagree": 0}, "mean_difference": -0.055, "mean_absolute_difference_as_percent_of_the_mean_size": 5.2, "mean_absolute_difference_in_changes_between_members_as_percent_of_their_mean_size": 5.5}}}, {"quantity": "the reverse barrier, in eV", "methods_and_checks": ["Plane-wave PAW DFT, with waves that fade out about a cutoff of 510 eV and end at 561, the one k-point (¼, ¼, ¼) and 0.01 eV of Gaussian smearing. A learned potential proposed each route, and r²SCAN and HSE06 each relaxed its ends and its elastic band, unless a member's note says otherwise. The other hybrids are single points on HSE06's path, and the other functionals on r²SCAN's. Each member has its own lowest route, so the partner atoms can differ, as well as what the series changes. A route has a start and an end. Each is this route's own local minimum, with the reactants or the products side by side, and their lowest form can lie well under it. A site alone was relaxed once from the clean stack's structure, with no search for lower forms. Against 10 measured activation energies of H₂'s reaction with dangling bonds and of the H's loss, with zero-point terms, HSE06 was 0.35 eV off on average (16% of their size). That missed our marks, but beat predicting no change between like cases. The others' mean misses were: HISS 0.36 eV (17%), r²SCAN 0.39 eV (18%). At the Si and Ge of a channel, its barriers counted from H₂ in the gas were on average 0.33 eV too low (21%), and its energies to free an H atom 0.48 eV too high (18%). Some of the measured barriers count from H₂ dissolved in the oxide, which could move that first error by 0.1 eV (6%) either way. Those are all in Si, SiGe, SiC or SiO₂, and no other material's, passivant's or step's energy was checked."], "members": [{"member": "HF", "note": "The step is Si–Si + HF → Si–F + H–Si.", "HSE06": 3.27, "HISS": 3.58, "r²SCAN": 3.35, "r²SCAN+rVV10": 3.34, "RPBE": 2.88}, {"member": "H₂", "note": "The step is Si–Si + H₂ → Si–H + H–Si.", "HSE06": 2.97, "HISS": 3.26, "r²SCAN": 2.97, "r²SCAN+rVV10": 2.96, "RPBE": 2.62}, {"member": "H₂O", "note": "The step is Si–Si + H₂O → Si–OH + H–Si.", "HSE06": 2.7, "HISS": 3.01, "r²SCAN": 2.81, "r²SCAN+rVV10": 2.79, "RPBE": 2.34}, {"member": "an H atom", "note": "The step is Si–Si + a free H atom → Si• + H–Si, or a bridge of H.", "HSE06": 1.79, "HISS": 1.88, "LC-ωPBE": 1.84, "r²SCAN": 1.84, "r²SCAN+rVV10": 1.83, "RPBE": 1.72}], "agreement": {"margin": 0.05, "all methods": {"on_each_member's_sign": {"agree": 4, "disagree": 0}, "on_each_pair's_order": {"agree": 6, "disagree": 0}}, "HISS against HSE06": {"on_each_member's_sign": {"agree": 4, "disagree": 0}, "on_each_pair's_order": {"agree": 6, "disagree": 0}, "mean_difference": 0.25, "mean_absolute_difference_as_percent_of_the_mean_size": 9.3, "mean_absolute_difference_in_changes_between_members_as_percent_of_their_mean_size": 14.4}, "r²SCAN against HSE06": {"on_each_member's_sign": {"agree": 4, "disagree": 0}, "on_each_pair's_order": {"agree": 6, "disagree": 0}, "mean_difference": 0.06, "mean_absolute_difference_as_percent_of_the_mean_size": 2.2, "mean_absolute_difference_in_changes_between_members_as_percent_of_their_mean_size": 7.6}, "r²SCAN+rVV10 against HSE06": {"on_each_member's_sign": {"agree": 4, "disagree": 0}, "on_each_pair's_order": {"agree": 6, "disagree": 0}, "mean_difference": 0.0475, "mean_absolute_difference_as_percent_of_the_mean_size": 2.0, "mean_absolute_difference_in_changes_between_members_as_percent_of_their_mean_size": 7.0}, "RPBE against HSE06": {"on_each_member's_sign": {"agree": 4, "disagree": 0}, "on_each_pair's_order": {"agree": 6, "disagree": 0}, "mean_difference": -0.293, "mean_absolute_difference_as_percent_of_the_mean_size": 10.9, "mean_absolute_difference_in_changes_between_members_as_percent_of_their_mean_size": 20.6}}}, {"quantity": "the reaction energy, in eV", "methods_and_checks": ["Plane-wave PAW DFT, with waves that fade out about a cutoff of 510 eV and end at 561, the one k-point (¼, ¼, ¼) and 0.01 eV of Gaussian smearing. A learned potential proposed each route, and r²SCAN and HSE06 each relaxed its ends and its elastic band, unless a member's note says otherwise. The other hybrids are single points on HSE06's path, and the other functionals on r²SCAN's. Each member has its own lowest route, so the partner atoms can differ, as well as what the series changes. A route has a start and an end. Each is this route's own local minimum, with the reactants or the products side by side, and their lowest form can lie well under it. A site alone was relaxed once from the clean stack's structure, with no search for lower forms. Against 10 measured activation energies of H₂'s reaction with dangling bonds and of the H's loss, with zero-point terms, HSE06 was 0.35 eV off on average (16% of their size). That missed our marks, but beat predicting no change between like cases. The others' mean misses were: HISS 0.36 eV (17%), r²SCAN 0.39 eV (18%). At the Si and Ge of a channel, its barriers counted from H₂ in the gas were on average 0.33 eV too low (21%), and its energies to free an H atom 0.48 eV too high (18%). Some of the measured barriers count from H₂ dissolved in the oxide, which could move that first error by 0.1 eV (6%) either way. Those are all in Si, SiGe, SiC or SiO₂, and no other material's, passivant's or step's energy was checked."], "members": [{"member": "HF", "note": "The step is Si–Si + HF → Si–F + H–Si.", "HSE06": -1.98, "HISS": -2.17, "r²SCAN": -2.15, "r²SCAN+rVV10": -2.13, "RPBE": -1.68}, {"member": "H₂", "note": "The step is Si–Si + H₂ → Si–H + H–Si.", "HSE06": -1.13, "HISS": -1.28, "r²SCAN": -1.17, "r²SCAN+rVV10": -1.16, "RPBE": -0.83}, {"member": "H₂O", "note": "The step is Si–Si + H₂O → Si–OH + H–Si.", "HSE06": -1.7, "HISS": -1.87, "r²SCAN": -1.83, "r²SCAN+rVV10": -1.81, "RPBE": -1.43}, {"member": "an H atom", "note": "The step is Si–Si + a free H atom → Si• + H–Si, or a bridge of H.", "HSE06": -1.68, "HISS": -1.75, "LC-ωPBE": -1.71, "r²SCAN": -1.76, "r²SCAN+rVV10": -1.74, "RPBE": -1.6}], "agreement": {"margin": 0.05, "all methods": {"on_each_member's_sign": {"agree": 4, "disagree": 0}, "on_each_pair's_order": {"agree": 5, "disagree": 1}}, "HISS against HSE06": {"on_each_member's_sign": {"agree": 4, "disagree": 0}, "on_each_pair's_order": {"agree": 5, "disagree": 0, "too_close_to_tell": 1}, "mean_difference": -0.145, "mean_absolute_difference_as_percent_of_the_mean_size": 8.9, "mean_absolute_difference_in_changes_between_members_as_percent_of_their_mean_size": 14.8}, "r²SCAN against HSE06": {"on_each_member's_sign": {"agree": 4, "disagree": 0}, "on_each_pair's_order": {"agree": 5, "disagree": 0, "too_close_to_tell": 1}, "mean_difference": -0.105, "mean_absolute_difference_as_percent_of_the_mean_size": 6.5, "mean_absolute_difference_in_changes_between_members_as_percent_of_their_mean_size": 17.1}, "r²SCAN+rVV10 against HSE06": {"on_each_member's_sign": {"agree": 4, "disagree": 0}, "on_each_pair's_order": {"agree": 5, "disagree": 0, "too_close_to_tell": 1}, "mean_difference": -0.0875, "mean_absolute_difference_as_percent_of_the_mean_size": 5.4, "mean_absolute_difference_in_changes_between_members_as_percent_of_their_mean_size": 16.0}, "RPBE against HSE06": {"on_each_member's_sign": {"agree": 4, "disagree": 0}, "on_each_pair's_order": {"agree": 5, "disagree": 0, "too_close_to_tell": 1}, "mean_difference": 0.237, "mean_absolute_difference_as_percent_of_the_mean_size": 14.6, "mean_absolute_difference_in_changes_between_members_as_percent_of_their_mean_size": 26.8}}}, {"quantity": "the top's height over the separated reactants, with the site neutral, any molecule in the gas and any carrier at the band edge of amorphous HfO₂, in eV", "methods_and_checks": ["Plane-wave PAW DFT, with waves that fade out about a cutoff of 510 eV and end at 561, the one k-point (¼, ¼, ¼) and 0.01 eV of Gaussian smearing. A learned potential proposed each route, and r²SCAN and HSE06 each relaxed its ends and its elastic band, unless a member's note says otherwise. The other hybrids are single points on HSE06's path, and the other functionals on r²SCAN's. Each member has its own lowest route, so the partner atoms can differ, as well as what the series changes. A route has a start and an end. Each is this route's own local minimum, with the reactants or the products side by side, and their lowest form can lie well under it. A site alone was relaxed once from the clean stack's structure, with no search for lower forms. Against 10 measured activation energies of H₂'s reaction with dangling bonds and of the H's loss, with zero-point terms, HSE06 was 0.35 eV off on average (16% of their size). That missed our marks, but beat predicting no change between like cases. The others' mean misses were: HISS 0.36 eV (17%), r²SCAN 0.39 eV (18%). At the Si and Ge of a channel, its barriers counted from H₂ in the gas were on average 0.33 eV too low (21%), and its energies to free an H atom 0.48 eV too high (18%). Some of the measured barriers count from H₂ dissolved in the oxide, which could move that first error by 0.1 eV (6%) either way. Those are all in Si, SiGe, SiC or SiO₂, and no other material's, passivant's or step's energy was checked."], "members": [{"member": "HF", "note": "The step is Si–Si + HF → Si–F + H–Si.", "HSE06": 1.11, "HISS": 1.19, "r²SCAN": 0.86, "r²SCAN+rVV10": 0.7, "RPBE": 1.33}, {"member": "H₂", "note": "The step is Si–Si + H₂ → Si–H + H–Si.", "HSE06": 1.95, "HISS": 2.06, "r²SCAN": 1.85, "r²SCAN+rVV10": 1.75, "RPBE": 2.09}, {"member": "H₂O", "note": "The step is Si–Si + H₂O → Si–OH + H–Si.", "HSE06": 0.93, "HISS": 1.01, "r²SCAN": 0.69, "r²SCAN+rVV10": 0.48, "RPBE": 1.26}, {"member": "an H atom", "note": "The step is Si–Si + a free H atom → Si• + H–Si, or a bridge of H.", "HSE06": 0.19, "HISS": 0.19, "LC-ωPBE": 0.22, "r²SCAN": 0.02, "r²SCAN+rVV10": -0.05, "RPBE": 0.3}], "agreement": {"margin": 0.05, "all methods": {"on_each_member's_sign": {"agree": 3, "disagree": 0, "too_close_to_tell": 1}, "on_each_pair's_order": {"agree": 6, "disagree": 0}}, "HISS against HSE06": {"on_each_member's_sign": {"agree": 4, "disagree": 0}, "on_each_pair's_order": {"agree": 6, "disagree": 0}, "mean_difference": 0.0675, "mean_absolute_difference_as_percent_of_the_mean_size": 6.5, "mean_absolute_difference_in_changes_between_members_as_percent_of_their_mean_size": 6.0}, "r²SCAN against HSE06": {"on_each_member's_sign": {"agree": 3, "disagree": 0, "too_close_to_tell": 1}, "on_each_pair's_order": {"agree": 6, "disagree": 0}, "mean_difference": -0.19, "mean_absolute_difference_as_percent_of_the_mean_size": 18.2, "mean_absolute_difference_in_changes_between_members_as_percent_of_their_mean_size": 9.5}, "r²SCAN+rVV10 against HSE06": {"on_each_member's_sign": {"agree": 3, "disagree": 0, "too_close_to_tell": 1}, "on_each_pair's_order": {"agree": 6, "disagree": 0}, "mean_difference": -0.325, "mean_absolute_difference_as_percent_of_the_mean_size": 31.1, "mean_absolute_difference_in_changes_between_members_as_percent_of_their_mean_size": 16.8}, "RPBE against HSE06": {"on_each_member's_sign": {"agree": 4, "disagree": 0}, "on_each_pair's_order": {"agree": 6, "disagree": 0}, "mean_difference": 0.2, "mean_absolute_difference_as_percent_of_the_mean_size": 19.1, "mean_absolute_difference_in_changes_between_members_as_percent_of_their_mean_size": 13.6}}}]}